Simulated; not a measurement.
{"formula": "MgAl2(PO4)3", "space_group": "Cc", "property": "orbital make-up of the electronic states", "method": {"name": "r²SCAN, with Löwdin's projections of the states", "program": "our DFT code", "known_error": "In our tests on 61 crystals, our DFT code and VASP agreed within 0.05 eV on a centre and 1 point on a share nine times in ten, but another choice of orbitals often changes a share by 10 to 60% of itself, and typically moves a centre by 0.1 eV, or by 0.3 for an early metal's d and 0.7 for a metal's p."}, "notes": ["Our DFT code projects the states on free atoms' orbitals, made orthogonal by Löwdin's method, and our own script averages over energy, so counts and shares are approximate.", "A shell's centre is the mean energy of the middle 80% of its filled states, over all its element's atoms, and its marks are the means around their 10% and 90% points. Its count includes its share of the bonds, so a formally empty shell has one too.", "What a shell has below the lowest energy that is counted, as in the 2s bands of N, O and F, is left out, so its count can be short.", "Energies are from the Fermi level, and states are counted down to −12 eV. A shell may have gaps between its marks, so its centre is a mean and needn't be a level. Weight in a distant band can pull a mark far out, and the centre too.", "Densities of states are of both spins, and are converged to about 5%, except beside narrow peaks and in dips. Those at the Fermi level are averaged over about 0.1 eV, so beside a steep edge they take in its tail.", "The rest of the states lies in shells that aren't named, such as most elements' outer s, or in no orbital, as between the atoms. Most metals' empty p shells aren't projected on, so their neighbours' counts and shares take in part of that weight.", "The remaining notes are on the crystal's structure and ground state.", "r²SCAN can give a metal moments that are too large, or that the real one lacks, and can choose the wrong order."], "caution": "The crystal's structure or ground state is in some doubt; see the notes after the results.", "values": {"filled_shells": {"Al 3p": {"electrons_per_atom": 0.7, "centre_eV": -4.63, "lower_mark_eV": -8.0, "upper_mark_eV": -1.6}, "P 3p": {"electrons_per_atom": 1.0, "centre_eV": -5.07, "lower_mark_eV": -6.6, "upper_mark_eV": -2.2}, "O 2p": {"electrons_per_atom": 5.1, "centre_eV": -2.74, "lower_mark_eV": -6.6, "upper_mark_eV": -0.4}}, "states_at_the_fermi_level_per_eV_per_atom": 0.33, "mean_states_per_eV_per_atom_in_ranges_from_the_fermi_level": {"−1.5 to 0 eV": 0.63, "−0.3 to 0 eV": 0.67, "0 to 0.3 eV": 0.18, "0 to 1.5 eV": 0.038}, "shares_at_the_fermi_level_percent": {"O 2p": 99, "the rest": 1}, "states_at_the_fermi_level_per_eV_per_atom_of_its_element": {"Al 3p": 0.004, "P 3p": 0.005, "O 2p": 0.49}}, "structure": {"cell": {"a": 13.204, "b": 12.825, "c": 8.926, "beta": 88.79}, "sites": [["Mg", "4a", -0.0023, 0.1245, -0.0077], ["Al", "4a", 0.1221, 0.4878, 0.2474], ["Al", "4a", 0.2618, 0.1258, 0.502], ["P", "4a", 0.0009, 0.3788, 0.988], ["P", "4a", 0.1444, 0.0172, 0.2467], ["P", "4a", 0.2467, 0.376, 0.5066], ["O", "4a", 0.0151, 0.267, 0.939], ["O", "4a", 0.0299, 0.4536, 0.8606], ["O", "4a", 0.0643, 0.4021, 0.1255], ["O", "4a", 0.0696, 0.0352, 0.8538], ["O", "4a", 0.0821, 0.0976, 0.1634], ["O", "4a", 0.1871, 0.4189, 0.6421], ["O", "4a", 0.2036, 0.4194, 0.3615], ["O", "4a", 0.1917, 0.0629, 0.6409], ["O", "4a", 0.2294, 0.0709, 0.3309], ["O", "4a", 0.233, 0.2572, 0.5055], ["O", "4a", 0.3574, 0.4033, 0.5174], ["O", "4a", 0.3891, 0.1028, 0.531]], "relaxed_in": "r²SCAN", "starting_structure": "a calculated one from the Materials Project"}, "ground_state": {"method": "r²SCAN", "program": "our DFT code", "energy_above_hull_meV_per_atom": 122, "magnetic_order": "ferromagnetic", "kind_of_order_is_decided_in_this_method": false}, "notes_on_the_results": {"notes": ["Within 1.5 eV of the Fermi level the density of states, per eV and atom and averaged over about 0.1 eV, is highest (1.06) at −0.50 eV. It stays above half of that from −1.08 to −0.03 eV. Within 1.5 eV of the Fermi level it is lowest (0.000) at the upper end of that range.", "The remaining notes are on the crystal's structure and ground state.", "The crystal's relaxation moved far from the starting structure.", "The magnetic order is undecided, since the lowest states are too close to rank with confidence.", "The ground state's Fermi level lies about 0.3 eV below a gap of about 5.9 eV, with 2 holes between them for every 36 atoms. The crystal's carriers and moments are those of holes in its anions' p bands. A functional without exact exchange spreads such holes too far, and so can a hybrid on the same symmetric structure. A real crystal would probably trap them, on single anions or in bonds between two, and not be a magnetic metal."]}, "run_times": {"this_property": ["Our DFT code, r²SCAN single point with density of states (36 atoms, 4×4×4 k-mesh, 392-point k-mesh for the density of states, spin-polarised): 8.9 min on 16 vCPUs (AMD EPYC)."]}}